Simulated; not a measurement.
{"formula": "Nb2Pt9Zn", "space_group": "P4/mmm", "property": "plasma frequency and Fermi velocity", "method": {"name": "r²SCAN", "program": "The DFT code and BoltzTraP2 26.3.1", "known_error": "In our tests on 28 metals, its plasma frequencies missed the measured ones by 13% in the median and were mostly too high, most of all in the magnets Fe and FeSn, at 1.7 and 2.6 times the measured."}, "notes": ["BoltzTraP2 interpolated the bands from 1800 irreducible k-points. The sums over the Fermi surface are at 300 K, without spin–orbit coupling. The plasma frequency is Drude's, unscreened. All electrons are taken to have one mean free path λ, which isn't calculated. Correlations that make electrons heavier are left out."], "values": {"plasma_frequency_eV": 2.12, "rms_fermi_velocity_1e5_m_per_s": 3.52, "resistivity_times_mean_free_path_1e-16_ohm_m2": 49.4, "lowest_plasma_frequency_eV": 2.09, "highest_plasma_frequency_eV": 2.18, "resistivity_times_mean_free_path_along_best_axis_1e-16_ohm_m2": 49.2, "resistivity_times_mean_free_path_along_worst_axis_1e-16_ohm_m2": 49.7}, "structure": {"cell": {"a": 3.96, "c": 11.788}, "sites": [["Nb", "2g", 0, 0, 0.3248], ["Pt", "1c", 0.5, 0.5, 0], ["Pt", "2e", 0, 0.5, 0.5], ["Pt", "2h", 0.5, 0.5, 0.3343], ["Pt", "4i", 0, 0.5, 0.1683], ["Zn", "1a", 0, 0, 0]], "relaxed_in": "r²SCAN", "starting_structure": "a calculated one from the Alexandria database"}, "ground_state": {"method": "r²SCAN", "program": "dft", "energy_above_hull_meV_per_atom": 23, "magnetic_order": "none"}, "notes_on_the_results": {"notes": ["The plasma frequency is 2.09 eV in the ab plane and 2.18 along c, with a root mean square of 2.12. On their own k-mesh, these sums have 0.21 states per eV and atom at the Fermi level.", "The resistivity times λ is 49.2 × 10⁻¹⁶ Ω m² in the ab plane and 49.7 along c, with a harmonic mean of 49.4."]}, "run_times": {"this_property": ["r²SCAN single point with band energies (12 atoms, 256 k-points, bands at 56 k-points): 16 s on 4 vCPUs (AMD EPYC).", "r²SCAN single point with band energies, 9 runs (12 atoms, 256 k-points): from 9 s (bands at 300 k-points) to 36 s (bands at 900 k-points) on 16 vCPUs (AMD EPYC), summing to 3.3 min.", "BoltzTraP2, band interpolation and Boltzmann transport, 5 runs (12 atoms, 11 bands): from 4 s (56 irreducible k-points) to 26 s (1,800 irreducible k-points) on 4 vCPUs (Intel Xeon), summing to 49 s.", "Together these used 57 vCPU-minutes."]}}